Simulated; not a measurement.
{"material": "amorphous SiO₂/largely crystalline HfO₂ with an oxide layer of Mo, at 10.9×10¹⁴ cations/cm²", "family": "thinner and thicker dipole layers between amorphous silica and largely crystalline hafnia", "design": {"dopant": "Mo", "codopant": null, "share": 50, "cations": 12}, "added_cations_1e14_per_cm2": {"Mo": 10.88}, "method": "Learned potentials made this structure. NEP89 quenched the two films, and PET-MAD relaxed them, and then, with every mass set to 25 u, melted the middle of the stack at 5000 K, held it at 3200 K for 4.5 ps, cooled it to 1400 K in 9 ps and then to 100 K, and relaxed it. r²SCAN at 500 eV (PAW, Γ point, dipole correction) then relaxed it for up to 12 steps, towards 0.12 eV/Å. Atoms tagged 0 stayed where the potentials put them, and those tagged 2 moved as one body. The undoped stacks' and crystalline oxides' values were calculated beforehand in the DFT code, with the same PAW files. A threshold shift is the vacuum step of a blank, which is the same stack with a layer of HfO₂, less this stack's. The blank's layer has as many cations as this one. What HSE06 adds to the blank is taken from a blank with eight. No cell was tested for whether bonds still join the silica to the hafnia.", "check_against_measurements": "At this dose the method failed its check. With La, Al and Y, mean shifts from the blank were 0.37 V off, where predicting no shift gives 0.29, though the three came out in the measured order. From the stack with no layer, which wasn't the check's zero, they were 0.20 V off. The measured values were interpolated or scaled from other doses, and the other elements and quantities are unchecked at this one. No measured shift was compared for Mo.", "limits": "There is no silicon channel, gate metal or fixed charge, and the layer was put at the interface by hand. The potentials have no explicit long-range electrostatics. PET-MAD's energies favour large dipoles more than r²SCAN's do, so it probably exaggerates differences between layers. The slab's free faces can set its gap. The melt's height is fixed by an assumed volume for each oxide, which the added thickness mostly repeats.", "note": "This is one small glass. Its step scatters from glass to glass by 0.6 to 1.2 V, depending on the layer, so only the mean of many is a prediction. A state's shares are as the DFT code divides it among the atoms, and another division would give other shares.", "zero_of_the_shifts": "The blank only adds HfO₂ to HfO₂, which should shift nothing, yet its vacuum step lies 0.41 ± 0.05 V from that of the stack with no layer, for an unknown cause. So the zero of these shifts is unsure by about that much, and those from the blank were mostly more negative than the measured ones.", "threshold_shift_of_all_cells_V": {"mean": -0.455, "standard_error": 0.092, "cells": 126, "mean_from_the_stack_with_no_layer": -0.041}, "r2SCAN": {"vacuum_step_hafnia_less_silica_eV": -1.033, "slab_gap_eV": 1.781, "highest_filled_state_shares": {"O": 0.94, "Si": 0.0, "Hf": 0.06, "Mo": 0.0}, "lowest_empty_state_shares": {"O": 0.37, "Si": 0.0, "Hf": 0.04, "Mo": 0.59}, "threshold_shift_V": 0.289, "largest_force_left_eV_per_angstrom": 0.235, "dopants": {"Mo": {"effective_coordination_number": 3.88, "oxygen_bond_angstrom": 1.789, "share_of_its_oxygens_on_Si": 0.09, "share_of_its_oxygens_on_Hf": 0.36}}, "Si_O_Si_bridges": 46, "oxygens_on_one_Si": 4, "O_O_bonds": 0}, "structure_from_the_learned_potentials": {"cell_angstrom": [10.5, 10.5, 33.0], "elements": "O O O Si O Si O Si O O O Si Si O Si O Si O O Si O O O Si Si O O O Si Si O Si O Si O Si O Si O Si O O Si O Si O O O O Si O O O O O O O O O O Si O Si O Si O O O O O Si O Hf Hf O Hf O O O O O O Hf O Hf Hf O Hf O Hf O O O O O Hf Hf Hf O O Hf O Hf O O O O Hf Hf O O O Hf O O O Hf O O Hf O O O Hf O O O O O O Hf O Hf O O O Hf O O Hf O O Hf O O O O O Mo O Mo O O O O O Mo O O O Mo O O O Mo O Mo O Mo Mo O O O O O O O Mo O O Mo O O O O O O Mo O Mo O O", "tags": "111010011010001111101001000000111001010101100100101101010011110010001110222112122122121111221112111212121121212122121122212221212111212212121221111111111111111111111111111111111111111111111111", "positions_angstrom": [[2.661, 5.794, 10.002], [4.968, 1.744, 14.038], [4.259, 0.316, 9.767], [3.048, 6.274, 8.542], [6.047, 6.33, 10.092], [3.704, 4.766, 6.077], [3.866, 1.414, 7.587], [4.114, 0.253, 11.381], [1.068, 9.321, 12.91], [5.513, 8.206, 5.462], [4.395, 6.221, 12.058], [8.765, 9.824, 6.395], [5.03, 0.634, 8.404], [2.208, 0.648, 5.638], [2.015, 8.756, 11.686], [5.659, 0.061, 11.845], [5.679, 7.501, 9.039], [8.027, 9.723, 11.479], [8.429, 1.548, 9.936], [8.962, 6.721, 6.586], [2.512, 4.375, 12.119], [8.94, 5.704, 7.866], [10.147, 10.12, 5.55], [2.894, 5.866, 11.595], [7.987, 1.631, 8.381], [7.657, 6.452, 5.615], [0.04, 3.918, 9.023], [5.44, 9.821, 7.513], [5.764, 9.775, 5.906], [8.961, 4.293, 8.662], [3.491, 9.36, 11.94], [6.512, 9.266, 11.364], [0.998, 1.356, 9.033], [3.611, 1.467, 5.987], [2.461, 5.691, 5.474], [5.946, 6.446, 11.7], [8.666, 0.412, 7.585], [10.218, 2.565, 12.439], [1.766, 6.825, 7.721], [0.849, 10.246, 9.187], [6.324, 6.992, 7.66], [8.142, 4.358, 10.076], [3.194, 3.066, 11.336], [6.371, 1.542, 8.454], [6.106, 6.777, 6.054], [9.511, 1.134, 12.208], [8.414, 3.063, 7.732], [5.112, 5.533, 5.651], [1.736, 9.289, 10.177], [1.471, 6.856, 6.112], [6.195, 8.854, 9.796], [9.936, 10.005, 9.92], [4.819, 0.511, 5.31], [3.128, 1.474, 11.826], [8.879, 8.308, 6.991], [4.785, 3.289, 11.552], [3.632, 4.993, 7.697], [3.628, 3.132, 5.664], [1.98, 7.155, 12.003], [0.778, 2.652, 11.25], [8.979, 0.358, 10.9], [6.311, 7.927, 12.237], [1.202, 9.896, 6.057], [1.726, 8.403, 5.577], [7.93, 4.163, 11.692], [1.096, 9.805, 7.661], [4.09, 7.516, 8.74], [7.354, 10.024, 5.578], [8.057, 8.251, 16.849], [2.664, 3.165, 9.785], [1.075, 2.831, 9.673], [10.402, 6.494, 5.844], [4.162, 9.436, 27.256], [9.418, 9.431, 27.268], [5.308, 0.683, 27.69], [3.27, 6.094, 23.569], [4.395, 4.246, 16.688], [0.382, 2.431, 25.871], [9.849, 2.493, 22.129], [5.634, 5.934, 25.871], [5.304, 4.185, 27.685], [4.252, 4.202, 23.975], [4.158, 5.932, 27.255], [8.164, 2.431, 25.685], [3.109, 9.318, 23.577], [1.499, 0.683, 26.153], [7.413, 5.637, 21.959], [5.728, 7.847, 22.145], [10.119, 5.812, 21.911], [0.618, 4.102, 22.322], [0.385, 9.432, 25.873], [8.159, 5.934, 25.684], [4.196, 0.625, 23.836], [1.68, 4.224, 24.02], [7.062, 3.969, 24.109], [1.494, 7.681, 26.149], [8.638, 6.153, 23.482], [0.523, 0.833, 22.491], [7.33, 9.737, 19.047], [2.868, 0.687, 27.628], [10.078, 6.022, 19.822], [0.061, 7.677, 27.683], [6.912, 5.454, 19.879], [5.304, 7.683, 27.686], [9.56, 7.888, 23.509], [6.128, 7.349, 20.2], [8.122, 0.683, 27.646], [5.682, 0.648, 22.396], [4.159, 2.432, 27.258], [1.677, 0.618, 24.077], [2.907, 5.929, 25.666], [0.801, 7.725, 20.062], [1.495, 4.181, 26.15], [2.913, 9.443, 25.668], [0.943, 4.458, 20.11], [5.639, 9.436, 25.876], [3.217, 2.458, 23.607], [7.073, 9.539, 22.002], [2.864, 4.184, 27.624], [9.416, 2.428, 27.267], [0.379, 5.93, 25.867], [0.884, 7.386, 15.278], [8.119, 7.683, 27.641], [6.75, 4.183, 26.167], [0.061, 4.18, 27.685], [9.438, 0.877, 23.912], [2.912, 2.43, 25.667], [3.167, 9.052, 19.238], [2.865, 7.685, 27.618], [4.716, 2.441, 22.241], [8.386, 9.438, 23.535], [2.681, 4.814, 21.795], [9.413, 5.929, 27.267], [8.548, 7.337, 19.354], [8.118, 4.182, 27.641], [8.168, 9.44, 25.685], [5.765, 4.177, 22.559], [0.065, 0.68, 27.688], [1.883, 7.656, 24.04], [6.754, 0.684, 26.17], [4.542, 9.526, 21.951], [5.638, 2.433, 25.877], [6.749, 7.684, 26.168], [9.469, 4.126, 23.804], [7.053, 5.419, 12.283], [9.563, 10.099, 21.674], [5.671, 4.049, 20.478], [5.398, 8.473, 17.496], [7.217, 8.042, 18.285], [0.311, 6.348, 17.829], [1.725, 5.85, 16.883], [5.899, 1.222, 20.251], [3.075, 6.938, 16.835], [8.674, 1.596, 19.806], [3.263, 8.84, 15.041], [2.212, 4.57, 17.976], [4.888, 8.098, 15.824], [4.502, 4.409, 13.965], [0.763, 10.111, 15.665], [7.16, 2.906, 12.355], [0.215, 3.332, 15.522], [7.076, 7.678, 23.86], [0.551, 2.322, 16.824], [8.691, 4.717, 19.588], [5.994, 4.717, 16.578], [6.955, 0.738, 24.035], [1.459, 8.919, 14.719], [4.986, 1.438, 17.724], [5.514, 3.187, 13.356], [5.358, 2.384, 19.062], [3.691, 5.857, 19.53], [1.834, 2.327, 22.068], [10.194, 10.082, 18.953], [3.566, 2.861, 19.554], [0.407, 2.438, 13.897], [1.448, 4.754, 15.403], [6.509, 3.62, 18.134], [8.459, 2.518, 23.588], [6.646, 3.862, 15.2], [7.359, 2.43, 22.221], [2.27, 8.547, 20.573], [9.405, 3.972, 12.359], [5.552, 6.436, 15.583], [6.653, 6.123, 17.882], [5.914, 9.03, 14.9], [9.203, 4.034, 15.792], [3.106, 7.434, 21.664], [2.827, 4.488, 19.982], [4.964, 5.966, 22.389], [8.861, 10.428, 19.928], [4.417, 7.817, 23.892], [1.848, 9.889, 21.805]]}, "structure_after_r2SCAN": {"cell_angstrom": [10.5, 10.5, 33.0], "elements": "O O O Si O Si O Si O O O Si Si O Si O Si O O Si O O O Si Si O O O Si Si O Si O Si O Si O Si O Si O O Si O Si O O O O Si O O O O O O O O O O Si O Si O Si O O O O O Si O Hf Hf O Hf O O O O O O Hf O Hf Hf O Hf O Hf O O O O O Hf Hf Hf O O Hf O Hf O O O O Hf Hf O O O Hf O O O Hf O O Hf O O O Hf O O O O O O Hf O Hf O O O Hf O O Hf O O Hf O O O O O Mo O Mo O O O O O Mo O O O Mo O O O Mo O Mo O Mo Mo O O O O O O O Mo O O Mo O O O O O O Mo O Mo O O", "tags": "111010011010001111101001000000111001010101100100101101010011110010001110222112122122121111221112111212121121212122121122212221212111212212121221111111111111111111111111111111111111111111111111", "positions_angstrom": [[2.66, 5.815, 10.01], [5.111, 1.881, 14.122], [4.273, 0.35, 9.78], [3.048, 6.274, 8.542], [6.04, 6.335, 10.092], [3.704, 4.766, 6.077], [3.866, 1.414, 7.587], [4.164, 0.296, 11.393], [1.104, 9.458, 12.822], [5.513, 8.206, 5.462], [4.396, 6.268, 12.071], [8.765, 9.824, 6.395], [5.03, 0.634, 8.404], [2.208, 0.648, 5.638], [2.064, 8.81, 11.65], [5.71, 0.093, 11.837], [5.678, 7.504, 9.037], [8.064, 9.721, 11.439], [8.439, 1.558, 9.934], [8.962, 6.721, 6.586], [2.501, 4.422, 12.142], [8.94, 5.704, 7.866], [10.147, 10.12, 5.55], [2.895, 5.91, 11.601], [7.987, 1.631, 8.381], [7.657, 6.452, 5.615], [0.04, 3.918, 9.023], [5.44, 9.821, 7.513], [5.764, 9.775, 5.906], [8.961, 4.293, 8.662], [3.539, 9.397, 11.944], [6.541, 9.284, 11.351], [1.071, 1.396, 8.991], [3.611, 1.467, 5.987], [2.461, 5.691, 5.474], [5.949, 6.468, 11.698], [8.666, 0.412, 7.585], [10.236, 2.589, 12.455], [1.766, 6.825, 7.721], [0.905, 10.292, 9.179], [6.324, 6.992, 7.66], [8.162, 4.379, 10.085], [3.231, 3.124, 11.377], [6.371, 1.542, 8.454], [6.106, 6.777, 6.054], [9.472, 1.182, 12.253], [8.414, 3.063, 7.732], [5.112, 5.533, 5.651], [1.818, 9.324, 10.134], [1.471, 6.856, 6.112], [6.195, 8.86, 9.792], [10.024, 10.081, 9.976], [4.819, 0.511, 5.31], [3.2, 1.526, 11.863], [8.879, 8.308, 6.991], [4.808, 3.4, 11.614], [3.632, 4.993, 7.697], [3.628, 3.132, 5.664], [1.999, 7.22, 11.994], [0.769, 2.63, 11.238], [9.006, 0.397, 10.921], [6.34, 7.945, 12.225], [1.202, 9.896, 6.057], [1.726, 8.403, 5.577], [7.958, 4.187, 11.698], [1.096, 9.805, 7.661], [4.09, 7.516, 8.74], [7.354, 10.024, 5.578], [8.237, 8.812, 16.659], [2.689, 3.201, 9.83], [1.101, 2.854, 9.676], [10.402, 6.494, 5.844], [4.601, 10.106, 27.071], [9.858, 10.101, 27.084], [5.748, 1.353, 27.505], [3.671, 6.758, 23.385], [4.748, 4.624, 16.811], [0.821, 3.101, 25.687], [10.248, 3.148, 21.971], [6.073, 6.605, 25.686], [5.744, 4.856, 27.501], [4.672, 4.863, 23.786], [4.597, 6.602, 27.071], [8.604, 3.101, 25.5], [3.566, 9.974, 23.379], [1.939, 1.353, 25.969], [7.769, 6.355, 21.764], [6.159, 8.444, 21.947], [10.48, 6.462, 21.765], [1.014, 4.762, 22.161], [0.824, 10.103, 25.688], [8.599, 6.605, 25.5], [4.633, 1.285, 23.655], [2.11, 4.899, 23.833], [7.514, 4.691, 23.913], [1.933, 8.352, 25.965], [9.026, 6.784, 23.32], [0.95, 1.489, 22.307], [7.54, 10.289, 18.861], [3.307, 1.358, 27.444], [10.403, 6.645, 19.673], [0.501, 8.347, 27.499], [7.288, 6.057, 19.688], [5.743, 8.353, 27.502], [9.982, 8.491, 23.469], [6.424, 7.947, 19.964], [8.562, 1.353, 27.462], [6.122, 1.323, 22.222], [4.598, 3.102, 27.073], [2.108, 1.291, 23.878], [3.346, 6.6, 25.482], [1.173, 8.326, 19.913], [1.935, 4.851, 25.966], [3.352, 10.114, 25.484], [1.286, 5.079, 19.967], [6.079, 10.106, 25.692], [3.628, 3.114, 23.425], [7.618, 10.198, 21.665], [3.304, 4.854, 27.44], [9.855, 3.099, 27.083], [0.818, 6.6, 25.683], [1.034, 7.572, 15.135], [8.558, 8.354, 27.457], [7.189, 4.854, 25.982], [0.5, 4.85, 27.501], [9.873, 1.552, 23.753], [3.351, 3.101, 25.483], [3.499, 9.673, 19.016], [3.304, 8.355, 27.434], [5.129, 3.09, 22.081], [8.854, 10.08, 23.356], [3.069, 5.493, 21.59], [9.853, 6.599, 27.082], [8.829, 7.896, 19.159], [8.557, 4.852, 27.456], [8.607, 10.111, 25.501], [6.163, 4.831, 22.377], [0.505, 1.35, 27.504], [2.32, 8.337, 23.844], [7.193, 1.354, 25.986], [5.051, 10.166, 21.803], [6.078, 3.103, 25.693], [7.188, 8.354, 25.983], [9.907, 4.781, 23.66], [7.052, 5.433, 12.282], [10.056, 10.633, 21.622], [5.981, 4.718, 20.282], [5.587, 8.853, 17.308], [7.447, 8.632, 18.127], [0.602, 6.782, 17.692], [1.881, 6.124, 16.664], [6.276, 1.873, 20.092], [3.284, 7.157, 16.505], [8.993, 2.045, 19.839], [3.241, 9.279, 15.111], [2.427, 4.917, 17.803], [4.932, 8.417, 15.713], [4.509, 4.491, 14.05], [0.569, 10.268, 15.547], [7.181, 2.94, 12.354], [0.495, 3.265, 15.549], [7.494, 8.377, 23.631], [1.264, 2.341, 16.721], [9.063, 5.284, 19.5], [6.301, 5.166, 16.474], [7.409, 1.34, 23.832], [1.473, 9.179, 14.652], [5.306, 1.918, 17.607], [5.579, 3.327, 13.412], [5.692, 2.964, 18.857], [3.914, 6.447, 19.203], [2.243, 3.007, 21.888], [10.296, 10.435, 18.929], [3.913, 3.439, 19.407], [0.534, 2.467, 13.859], [1.376, 4.93, 15.331], [6.972, 4.046, 17.973], [8.898, 3.185, 23.424], [6.858, 4.279, 15.064], [7.754, 3.098, 22.083], [2.629, 9.191, 20.375], [9.431, 4.004, 12.384], [5.708, 6.79, 15.465], [6.979, 6.59, 17.681], [5.834, 9.336, 14.653], [9.43, 3.582, 16.101], [3.526, 8.128, 21.466], [3.16, 5.07, 19.8], [5.338, 6.615, 22.19], [9.04, 10.872, 19.97], [4.855, 8.46, 23.7], [2.317, 10.585, 21.585]]}, "run_times": ["melt and quench of 2 cells with the learned potential PET-MAD, 64 runs (192 atoms): 2,609 to 7,186 s each on 4 vCPUs (AMD EPYC, Intel Xeon).", "r²SCAN relaxation, 127 runs (192 atoms): 134 to 1,825 s each on 16 vCPUs (AMD EPYC, Intel Xeon).", "HSE06 single point, 4 runs (192 atoms): 673 to 874 s each on 16 vCPUs (AMD EPYC)."]}